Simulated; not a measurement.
{"formula": "C12H16N2OS", "space_group": "P-1", "property": "effective masses", "method": {"name": "r²SCAN+rVV10 without spin–orbit coupling or phonons, as the bare bands' conductivity masses, averaged over each edge's carriers at 300 K", "program": "The DFT code and BoltzTraP2 26.3.1"}, "notes": ["A carrier's mass is the harmonic mean over directions.", "The distance to the next band is the least at one k-point, among the states within 0.1 eV of the edge.", "A density-of-states mass gives the effective density of states at 300 K, and can lie under the conductivity mass where a band isn't parabolic.", "Values are capped at 50 mₑ. A heavier mass is only rough, and the interpolation's noise can make it far too light.", "Coordinates of k are in the reciprocal axes of the conventional cell.", "The remaining notes are on the crystal's structure and ground state.", "In a crystal of molecules, the gap in r²SCAN+rVV10 was typically 35 to 45% narrower than by G₀W₀ in our tests."], "caution": "Some of these results are doubtful; see the notes after them.", "structure": {"cell": {"a": 7.596, "b": 8.307, "c": 10.078, "alpha": 103.11, "beta": 89.8, "gamma": 109.31}, "sites": [["C", "2i", 0.0381, 0.3232, 0.3514], ["C", "2i", 0.1633, 0.9908, 0.7044], ["C", "2i", 0.2086, 0.446, 0.4424], ["C", "2i", 0.2184, 0.2069, 0.0477], ["C", "2i", 0.2431, 0.7574, 0.1022], ["C", "2i", 0.2579, 0.6385, 0.9849], ["C", "2i", 0.2833, 0.6236, 0.4079], ["C", "2i", 0.3876, 0.014, 0.302], ["C", "2i", 0.402, 0.8892, 0.173], ["C", "2i", 0.4058, 0.2184, 0.9959], ["C", "2i", 0.4242, 0.1016, 0.8773], ["C", "2i", 0.432, 0.6513, 0.9361], ["H", "2i", 0.0505, 0.1311, 0.4445], ["H", "2i", 0.1082, 0.7462, 0.1431], ["H", "2i", 0.1174, 0.1947, 0.966], ["H", "2i", 0.1341, 0.5361, 0.9305], ["H", "2i", 0.1611, 0.0921, 0.0908], ["H", "2i", 0.1702, 0.4585, 0.5484], ["H", "2i", 0.1751, 0.6836, 0.41], ["H", "2i", 0.2243, 0.8414, 0.8158], ["H", "2i", 0.2287, 0.3247, 0.1259], ["H", "2i", 0.2433, 0.9808, 0.3296], ["H", "2i", 0.3146, 0.3819, 0.435], ["H", "2i", 0.3338, 0.6125, 0.306], ["H", "2i", 0.3998, 0.7117, 0.4803], ["H", "2i", 0.4428, 0.5559, 0.8457], ["H", "2i", 0.4368, 0.1498, 0.2913], ["H", "2i", 0.4737, 0.0088, 0.3866], ["O", "2i", 0.0449, 0.6302, 0.7283], ["N", "2i", 0.0168, 0.847, 0.6342], ["N", "2i", 0.2611, 0.9671, 0.8035], ["S", "2i", 0.2047, 0.184, 0.6627]], "relaxed_in": "r²SCAN+rVV10", "starting_structure": "a measured one from the Crystallography Open Database"}, "values": {"electron_mass_mₑ": 4.4, "electron_masses_by_direction_mₑ": {"at 4° from b": 1.8, "at 22° from [101]": 11, "at 7° from [10−1]": 38}, "electron_density_of_states_mass_mₑ": 4.8, "effective_density_of_conduction_states_at_300_K_per_cm3": 2.7e+20, "conduction_bottom_at": "zone-boundary point k = (0, 0, 0.5)", "distance_to_the_next_conduction_band_eV": 0.18, "hole_mass_mₑ": 40, "hole_masses_by_direction_mₑ": {"at 13° from [101]": 16, "at 9° from [10−1]": "over 50", "at 8° from the normal to the ac plane": "over 50"}, "hole_density_of_states_mass_mₑ": 16, "effective_density_of_valence_states_at_300_K_per_cm3": 1.6e+21, "valence_top_at": "zone-boundary point k = (0, 0.5, 0)", "distance_to_the_next_valence_band_eV": 0.05}, "ground_state": {"method": "r²SCAN+rVV10", "program": "dft", "energy_above_hull_meV_per_atom": 125, "magnetic_order": "none"}, "notes_on_the_results": {"notes": ["Holes, whose edge lies at the zone-boundary point k = (0, 0.5, 0): 16.5 mₑ at 13° from [101], 89 at 9° from [10−1] and 290 at 8° from the normal to the ac plane, with a harmonic mean of 39.7. Their density-of-states mass, with all bands and valleys, is 16.0 mₑ. At the edge's own wavevector, the next band lies 0.13 eV lower. Among the states within 0.1 eV of the edge, that vertical distance falls to about 0.05 eV.", "HSE06 puts the valence top at Γ, so the holes' masses may differ from these."], "on_the_method": {"known_error": "We have no test on crystals of molecules or on bands as narrow as its electrons' and holes', whose masses depend strongly on the functional, and whose real carriers often hop as small polarons."}}, "run_times": {"this_property": ["r²SCAN+rVV10 single point with band energies, 5 runs (64 atoms, 18 k-points): from 9 s (bands at 32 k-points) to 69 s (bands at 320 k-points) on 16 vCPUs, summing to 2.9 min.", "BoltzTraP2, band interpolation and Boltzmann transport (64 atoms, 7 bands, 347 irreducible k-points): 5 s on 4 vCPUs (AMD EPYC).", "Together these used 47 vCPU-minutes."]}}